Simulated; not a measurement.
{"formula": "Sr2GaRuO6", "space_group": "C2/m", "property": "magnetic ground state among collinear orders", "method": {"name": "r²SCAN", "program": "dft", "known_error": "On insulators without a U in our tests, it told rightly whether a magnet has a net moment or is an antiferromagnet in 124 of 135, missed measured ordered moments by 0.4 μB on average, and gave an order to 9 of 22 that really have none. Its competing phases and elements may have used one too. Put on one zero, their energies agreed within 0.13 meV per atom in nine of ten, but about one magnetic run in fifty ended in another state."}, "notes": ["The moments are spins alone, and a site's is that within a sphere whose radius is about 0.4 of its atom's shortest bond. That holds only a third to three quarters of a 4d or 5d ion's spin.", "A label such as O1 counts that element's sites, in the structure's order."], "caution": "Some of these results are doubtful; see the notes after them.", "structure": {"cell": {"a": 9.542, "b": 5.508, "c": 5.549, "beta": 125.51}, "sites": [["Sr", "4i", 0.2501, 0, 0.7487], ["Ga", "2a", 0, 0, 0], ["Ru", "2d", 0, 0.5, 0.5], ["O", "4i", 0.251, 0, 0.2065], ["O", "8j", 0.0231, 0.2513, 0.2749]], "relaxed_in": "r²SCAN", "starting_structure": "a calculated one, made by putting other elements into a structure from the Materials Project or the Crystallography Open Database and relaxing it with the learned potential PET-OMat"}, "values": {"magnetic_order": "antiferromagnetic", "kind_of_order_is_decided_in_this_method": true, "net_moment_μB_per_formula_unit": 0.0, "site_moments_μB": {"Ru": [1.53, -1.53], "O1": [0.12, -0.12], "O2": [0.12, -0.12]}, "list_of_orders": [{"order": "the ground state's order (spins opposed in 3/5 of the Ru–Ru pairs at 5.51 Å and all at 5.55 Å)", "energy_meV_per_magnetic_atom": -45}, {"order": "spins opposed in 4/5 of the Ru–Ru pairs at 5.51 Å and none at 5.55 Å", "energy_meV_per_magnetic_atom": -39}, {"order": "spins opposed in 3/5 of the Ru–Ru pairs at 5.51 Å and none at 5.55 Å", "energy_meV_per_magnetic_atom": -35}, {"order": "spins opposed in 2/5 of the Ru–Ru pairs at 5.51 Å and all at 5.55 Å", "energy_meV_per_magnetic_atom": -32}, {"order": "parallel spins", "energy_meV_per_magnetic_atom": 0}]}, "ground_state": {"method": "r²SCAN", "program": "dft", "energy_above_hull_meV_per_atom": 0}, "notes_on_the_results": {"notes": ["By their coarse meshes of k-points, the list's energies can be several meV off.", "Spins are opposed in 3/5 of the Ru–Ru pairs at 5.51 Å and in all at 5.55 Å. The spins form alternating (1 1 −1) layers, 3.9 Å apart.", "This is the lowest state found from seven collinear starts. The list's distances and energies, per Ru, are from rougher runs with fewer k-points, on the structure relaxed from parallel spins. With the full k-points, and relaxed only where that promised a gain, this state lies 45 meV per Ru below parallel spins. Relaxing this order promised next to no gain, so its structure is the one to which the parallel start relaxed. The list leaves out the state without moments, which lies at +864.", "Without a U, the gap in r²SCAN of a compound with moments on an open d shell can be several times too narrow.", "The ground state leaves out spin–orbit coupling, which is strong on Ru, and can change or remove the moments, and with them the order and any gap."]}}